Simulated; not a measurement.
{"formula": "Zr6RuSn2", "space_group": "P-62m", "property": "Mössbauer parameters", "of": {"nucleus": "119Sn"}, "method": {"name": "r²SCAN", "program": "dft", "known_error": "In our tests its isomer shifts missed 27 measured ones by 0.12 mm/s on average, and its splittings were typically a quarter off, and too large for tin(II)."}, "notes": ["The parameters are for atoms at rest. Velocities are for the γ ray of 23.87 keV. The splitting has the sign of eQVzz, for the excited level's tabulated quadrupole moment Q of −132 mb (Stone, IAEA, INDC(NDS)-0833, 2021).", "The isomer shift is against CaSnO₃ or SnO₂, from the density at the nucleus by a straight line that is fitted to the measured shifts of 27 sites. How well it ranks similar crystals hasn't been tested.", "Spin–orbit coupling is left out, which can move the gradients at and beside Sn. In our tests it moved some heavy elements' by next to nothing, and Bi's in Bi₂Se₃ by over half."], "values": {"sites": {"Sn": {"isomer_shift_mm_per_s": 1.72, "quadrupole_splitting_mm_per_s": -1.37, "Vzz_1e21_V_per_m2": 16.6, "asymmetry": 0, "Vzz_axis": "along c"}}}, "structure": {"cell": {"a": 8.068, "c": 3.492}, "sites": [["Zr", "3f", 0.3979, 0, 0], ["Zr", "3g", 0.7512, 0, 0.5], ["Ru", "1a", 0, 0, 0], ["Sn", "2d", "1/3", "2/3", 0.5]], "relaxed_in": "r²SCAN", "starting_structure": "a calculated one from the Alexandria database"}, "ground_state": {"method": "r²SCAN", "program": "dft", "energy_above_hull_meV_per_atom": 29, "magnetic_order": "none"}, "notes_on_the_results": {"notes": ["By Löwdin's projections, Sn's valence shell holds 1.35 s and 3.17 p electrons, of which the p orbital along the axis of Vzz holds 0.92 electrons, and the two across it 1.12 each on average. These counts move charge from anions to cations, so they compare only between sites with like neighbours, and to about 0.03 electron. In our tests such counts followed large changes of a gradient, but not always those of about 10%. In a few test crystals an s electron was worth about +3.6 mm/s of shift, and a p electron −0.4."]}, "run_times": {"this_property": ["r²SCAN single point with electric field gradients (9 atoms, 2,300 k-points): 20 s on 16 vCPUs (AMD EPYC).", "r²SCAN single point with electric field gradients (9 atoms, 1,152 k-points): 40 s on 4 vCPUs (AMD EPYC).", "r²SCAN single point (9 atoms, 504 k-points): 29 s on 4 vCPUs (AMD EPYC).", "Together these used 9.9 vCPU-minutes."]}}